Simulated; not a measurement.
{"formula": "K2Al2O3F2", "space_group": "C2/m", "property": "Bader charges", "method": {"name": "r²SCAN, with Bader's analysis of the density", "program": "our DFT code", "known_error": "In our tests on over 100 crystals, our DFT code's and VASP's mean charges of an element differed by 0.01 e in the median, and by about 0.3 e at most, in perchlorates, where our DFT code's match a calculation with all the electrons."}, "notes": ["A Bader charge is not an oxidation state: in a salt it's usually smaller, and in an alloy it also counts how the atoms share the space.", "Our own script averages the atoms' charges, and gives any maximum of the density on a bond between two like atoms of a non-metal or metalloid to those atoms.", "The remaining notes are on the crystal's structure and ground state.", "The gap in r²SCAN is typically 20 to 30% too narrow, by our tests."], "values": {"mean_charges_e": {"K": 0.88, "Al": 2.57, "O": -1.7, "F": -0.9}, "mean_basin_volumes_Å3": {"K": 19.9, "Al": 3.5, "O": 19.3, "F": 17.5}}, "structure": {"cell": {"a": 11.251, "b": 8.147, "c": 6.087, "beta": 91.72}, "sites": [["K", "4i", 0.1002, 0, 0.7421], ["K", "4i", 0.3387, 0, 0.3311], ["Al", "8j", 0.1257, 0.2982, 0.1468], ["O", "4e", 0.25, 0.25, 0], ["O", "4g", 0, 0.2363, 0], ["O", "4i", 0.3762, 0, 0.7646], ["F", "8j", 0.1318, 0.1834, 0.388]], "relaxed_in": "r²SCAN", "starting_structure": "a calculated one from the Materials Project"}, "ground_state": {"method": "r²SCAN", "program": "our DFT code", "energy_above_hull_meV_per_atom": 23, "magnetic_order": "none"}, "run_times": {"this_property": ["Our DFT code, r²SCAN single point with Bader charges (18 atoms, 144 k-points): 9 s on 16 vCPUs (AMD EPYC)."]}}